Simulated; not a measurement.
{"formula": "VCrAlC", "space_group": "P6_3mc", "property": "magnetic moments under pressure", "method": {"name": "r²SCAN, from cells of slightly less and more volume with the shape and atoms relaxed, at 0 K", "program": "dft", "known_error": "In our tests of r²SCAN on three strongly magnetic metals, the net moment's fall with pressure was within 12% of the measured one in two of them, but three times too small in YFe₂, and in 29 crystals whose d ln m/d ln V was 1 or more, another meta-GGA found no magnetic order in half, and typically differed by a factor of two in the rest."}, "notes": ["The remaining notes are on the crystal's structure and ground state.", "r²SCAN puts the magnetic metals Cr, Fe and Co too low in energy beside many of their compounds, so one that has been made can seem unstable, most of all where that element is among its competing phases.", "r²SCAN can give a metal moments that are too large, or that the real one lacks, and can choose the wrong order."], "caution": "The crystal's structure or ground state is in some doubt; see the notes after the results.", "values": {"log_moment_slope_with_log_volume": 2.76, "hydrostatic_bulk_modulus_GPa": 159}, "measured": ["Measured on CrVAlC (MAX 211, P63/mmc): bulk modulus 219 GPa (anvil cell compression)."], "structure": {"cell": {"a": 2.877, "c": 13.017}, "sites": [["V", "2b", "1/3", "2/3", 0], ["Cr", "2b", "1/3", "2/3", 0.33], ["Al", "2b", "1/3", "2/3", 0.6659], ["C", "2a", 0, 0, 0.4133]], "relaxed_in": "r²SCAN", "starting_structure": "a calculated one from the Open Quantum Materials Database"}, "ground_state": {"method": "r²SCAN", "program": "dft", "energy_above_hull_meV_per_atom": 74, "magnetic_order": "antiferromagnetic"}, "notes_on_the_results": {"notes": ["With 2% less and more volume (steps of 0.02 in ln V), and the shape and atoms relaxed, in the same magnetic order, the pressure changes by +3.31 and −3.05 GPa, which is a bulk modulus of 159 GPa. Each 1% of volume changes a by 0.35% and c by 0.31%.", "The integral of the spin density's size, which is 0.61 μB per atom, changes by −5.76% when squeezed and by +5.30% when stretched, so d ln m/d ln V is 2.76.", "The remaining notes are on the crystal's structure and ground state.", "A non-collinear magnetic order, of which none was calculated, is likely to be lower.", "In its magnetic order, a distortion strains the crystal by up to 0.2% and shifts atoms by up to 0.01 Å, which is averaged out in the structure that is given."]}, "run_times": {"this_property": ["r²SCAN relaxation in a fixed cell, 6 runs (32 atoms, 240 k-points, spin-polarised): from 64 s (2 steps) to 2.5 min (4 steps) on 16 vCPUs, summing to 9.2 min."]}}